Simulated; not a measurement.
{"formula": "NiBi", "space_group": "P6_3/mmc", "property": "shifts of the vibrations at Γ with pressure", "method": {"name": "harmonic modes at Γ, from force constants by perturbation theory in r²SCAN, in cells with 2% less and more volume, with the shape and atoms relaxed", "program": "The DFT code, with our own scripts for the modes and their slopes", "known_error": "In our only test on a metal, Sb, the slope was nearly twice the measured one, while in 14 insulators without moments, half of 62 measured slopes, all under 10 cm⁻¹ per GPa, were met within 0.4."}, "notes": ["A Grüneisen parameter is −d ln ν/d ln V, and a slope is that times the frequency over the bulk modulus, both at zero pressure and 0 K.", "In our tests, two codes' Grüneisen parameters differed by up to 0.15 for lines above 170 cm⁻¹, and mostly by up to 0.4 for those from 90 to 150, and none under 90 was compared. For a line near 90 cm⁻¹ that pressure softens fast, they were −5.9 and −4.4.", "In our tests on 20 non-magnetic metals in r²SCAN, 1.5 times the k-points along each axis changed the highest line's Grüneisen parameter by 3% or less in 18, and by 10 and 14% in the other two.", "The k-points can move a metal's low modes far: in our tests a denser mesh raised one by half in one metal, and made a large imaginary one real in another.", "The vibrations are calculated without spin–orbit coupling, which can shift them with such heavy atoms."], "caution": "Some of these results are doubtful; see the notes after them.", "values": {"highest_mode_slope_cm-1_per_GPa": 5.1, "highest_mode_gruneisen_parameter": 2.49, "least_gruneisen_parameter_of_modes_from_50_cm-1": 2.0, "modes": [{"frequency_cm-1": 93, "symmetry": "E2g", "allowed_in": "Raman", "gruneisen_parameter": 2.3, "slope_cm-1_per_GPa": 2.1, "kinetic_energy_and_motion": "Bi 100%"}, {"frequency_cm-1": 112, "symmetry": "B1g", "allowed_in": "neither Raman nor infrared", "gruneisen_parameter": 2.0, "slope_cm-1_per_GPa": 2.2, "kinetic_energy_and_motion": "Bi 100%"}, {"frequency_cm-1": 128, "symmetry": "A2u", "allowed_in": "infrared", "gruneisen_parameter": 2.2, "slope_cm-1_per_GPa": 2.8, "kinetic_energy_and_motion": "Ni 78%, Bi 22%"}, {"frequency_cm-1": 129, "symmetry": "E2u", "allowed_in": "neither Raman nor infrared", "gruneisen_parameter": 2.3, "slope_cm-1_per_GPa": 2.9, "kinetic_energy_and_motion": "Ni 100%; stretches Ni–Bi"}, {"frequency_cm-1": 174, "symmetry": "E1u", "allowed_in": "infrared", "gruneisen_parameter": 2.25, "slope_cm-1_per_GPa": 3.9, "kinetic_energy_and_motion": "Ni 78%, Bi 22%; stretches Ni–Bi"}, {"frequency_cm-1": 208, "symmetry": "B2u", "allowed_in": "neither Raman nor infrared", "gruneisen_parameter": 2.49, "slope_cm-1_per_GPa": 5.1, "kinetic_energy_and_motion": "Ni 100%"}], "bulk_modulus_GPa": 101, "percent_change_of_axes_for_1_percent_of_volume": {"a": 0.33, "c": 0.33}}, "structure": {"cell": {"a": 4.116, "c": 5.242}, "sites": [["Ni", "2a", 0, 0, 0], ["Bi", "2c", "1/3", "2/3", 0.25]], "relaxed_in": "r²SCAN", "starting_structure": "a calculated one from the Materials Project"}, "ground_state": {"method": "r²SCAN", "program": "dft", "energy_above_hull_meV_per_atom": 24, "magnetic_order": "none"}, "notes_on_the_results": {"notes": ["If it's really a metal, free electrons largely hide the infrared lines.", "A separate calculation of its harmonic spectrum, by frozen waves, found no imaginary mode at its own wavevectors."]}, "run_times": {"this_property": ["r²SCAN relaxation in a fixed cell, 5 runs (4 atoms, 3,328 k-points, 1 step): 4 to 9 s each on 16 vCPUs (AMD EPYC), summing to 33 s.", "r²SCAN DFPT Γ-point phonons with their ground state, 3 runs (4 atoms, 3,328 k-points): 3.8 to 4.2 min each on 16 vCPUs (AMD EPYC), summing to 12 min.", "Together these used 3.4 vCPU-hours."]}}